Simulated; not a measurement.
{"formula": "Na2Sn(OH)6", "space_group": "R-3", "property": "infrared spectrum", "method": {"name": "r²SCAN+rVV10, from the harmonic vibrations at Γ and the Born charges, with the response to a field in r²SCAN", "program": "dft", "known_error": "In our tests of r²SCAN on 200 measured infrared and Raman lines of 41 crystals, half of the frequencies were within 1.6% and nine in ten within 7%, soft ones worst, but no intensity was compared with a measurement."}, "notes": ["By symmetry, the optical modes are 7Ag + 7Eg, seen in Raman spectra alone; and 7Au + 7Eu, seen in infrared spectra alone.", "Only a few kinds of bond are examined in naming a mode's motion, so it may also stretch others.", "The lines are at their harmonic, transverse frequencies, and a negative one is imaginary. Stability away from Γ wasn't calculated. Intensities are areas, averaged over directions and for a mole of the formula as it's written. A relative one has the largest as 100, and is null where symmetry forbids the line. Brackets give the direction of the field that is absorbed. Only the main shares of the kinetic energy are given.", "Harmonic stretches of bonds to H lie several per cent above the real ones.", "The values leave out spin–orbit coupling.", "The remaining notes are on the crystal's structure and ground state.", "A real form can lie above another if it is made at high pressure or temperature. DFT can also misrank two forms, as r²SCAN puts rutile above anatase, and hcp Co above bcc.", "The gap in r²SCAN+rVV10 is typically 20 to 30% too narrow, by our tests."], "values": {"infrared_active_lines": 14, "strongest_line_cm-1": null, "as_calculated_for_the_unstable_structure": {"strongest_line_cm-1": 65, "its_intensity_km_per_mol": 1742, "total_intensity_km_per_mol": 5796, "highest_polar_longitudinal_frequency_cm-1": 3773, "lines": [{"frequency_cm-1": -63, "symmetry": "Au (∥ c)", "relative_intensity": 2, "raman_active": false, "kinetic_energy": "H 46%, O 29%, Na 18%", "motion": "turns OH groups"}, {"frequency_cm-1": 65, "symmetry": "Eu (⊥ c)", "relative_intensity": 100, "raman_active": false, "kinetic_energy": "H 65%, O 30%", "motion": "turns OH groups"}, {"frequency_cm-1": 124, "symmetry": "Ag", "relative_intensity": null, "raman_active": true, "kinetic_energy": "Na 62%, O 32%"}, {"frequency_cm-1": 168, "symmetry": "Au (∥ c)", "relative_intensity": 1, "raman_active": false, "kinetic_energy": "O 36%, Na 35%, Sn 24%"}, {"frequency_cm-1": 201, "symmetry": "Eg", "relative_intensity": null, "raman_active": true, "kinetic_energy": "O 78%, Na 18%", "motion": "shifts OH groups"}, {"frequency_cm-1": 218, "symmetry": "Eu (⊥ c)", "relative_intensity": 5, "raman_active": false, "kinetic_energy": "Na 55%, Sn 22%, O 21%"}, {"frequency_cm-1": 225, "symmetry": "Ag", "relative_intensity": null, "raman_active": true, "kinetic_energy": "O 62%, Na 36%", "motion": "shifts OH groups"}, {"frequency_cm-1": 238, "symmetry": "Eg", "relative_intensity": null, "raman_active": true, "kinetic_energy": "Na 71%, O 28%"}, {"frequency_cm-1": 281, "symmetry": "Eu (⊥ c)", "relative_intensity": 21, "raman_active": false, "kinetic_energy": "O 63%, Na 19%", "motion": "shifts OH groups"}, {"frequency_cm-1": 296, "symmetry": "Eu (⊥ c)", "relative_intensity": 50, "raman_active": false, "kinetic_energy": "O 61%, H 29%", "motion": "shifts OH groups"}, {"frequency_cm-1": 301, "symmetry": "Au (∥ c)", "relative_intensity": 0, "raman_active": false, "kinetic_energy": "H 50%, O 41%", "motion": "shifts OH groups"}, {"frequency_cm-1": 319, "symmetry": "Eg", "relative_intensity": null, "raman_active": true, "kinetic_energy": "O 82%", "motion": "shifts OH groups"}, {"frequency_cm-1": 320, "symmetry": "Au (∥ c)", "relative_intensity": 18, "raman_active": false, "kinetic_energy": "O 64%, Na 20%", "motion": "shifts OH groups"}, {"frequency_cm-1": 349, "symmetry": "Ag", "relative_intensity": null, "raman_active": true, "kinetic_energy": "O 87%", "motion": "shifts OH groups"}, {"frequency_cm-1": 419, "symmetry": "Eg", "relative_intensity": null, "raman_active": true, "kinetic_energy": "O 95%", "motion": "shifts OH groups"}, {"frequency_cm-1": 495, "symmetry": "Au (∥ c)", "relative_intensity": 17, "raman_active": false, "kinetic_energy": "O 83%", "motion": "shifts OH groups"}, {"frequency_cm-1": 496, "symmetry": "Eu (⊥ c)", "relative_intensity": 24, "raman_active": false, "kinetic_energy": "O 78%, Sn 16%", "motion": "shifts OH groups"}, {"frequency_cm-1": 524, "symmetry": "Ag", "relative_intensity": null, "raman_active": true, "kinetic_energy": "O 76%, H 23%", "motion": "shifts OH groups"}, {"frequency_cm-1": 542, "symmetry": "Ag", "relative_intensity": null, "raman_active": true, "kinetic_energy": "H 68%, O 32%", "motion": "turns OH groups"}, {"frequency_cm-1": 652, "symmetry": "Eg", "relative_intensity": null, "raman_active": true, "kinetic_energy": "H 93%", "motion": "turns OH groups"}, {"frequency_cm-1": 927, "symmetry": "Eu (⊥ c)", "relative_intensity": 24, "raman_active": false, "kinetic_energy": "H 95%", "motion": "turns OH groups"}, {"frequency_cm-1": 935, "symmetry": "Eg", "relative_intensity": null, "raman_active": true, "kinetic_energy": "H 95%", "motion": "turns OH groups"}, {"frequency_cm-1": 980, "symmetry": "Ag", "relative_intensity": null, "raman_active": true, "kinetic_energy": "H 95%", "motion": "turns OH groups"}, {"frequency_cm-1": 1054, "symmetry": "Au (∥ c)", "relative_intensity": 2, "raman_active": false, "kinetic_energy": "H 93%", "motion": "turns OH groups"}, {"frequency_cm-1": 3721, "symmetry": "Ag", "relative_intensity": null, "raman_active": true, "kinetic_energy": "H 94%", "motion": "stretches O–H"}, {"frequency_cm-1": 3727, "symmetry": "Eu (⊥ c)", "relative_intensity": 5, "raman_active": false, "kinetic_energy": "H 94%", "motion": "stretches O–H"}, {"frequency_cm-1": 3729, "symmetry": "Eg", "relative_intensity": null, "raman_active": true, "kinetic_energy": "H 94%", "motion": "stretches O–H"}, {"frequency_cm-1": 3751, "symmetry": "Au (∥ c)", "relative_intensity": 64, "raman_active": false, "kinetic_energy": "H 94%", "motion": "stretches O–H"}]}}, "structure": {"cell": {"a": 5.875, "c": 13.922}, "sites": [["Na", "6c", 0, 0, 0.333], ["Sn", "3a", 0, 0, 0], ["O", "18f", 0.0017, 0.296, 0.0813], ["H", "18f", 0.039, 0.2787, 0.1476]], "relaxed_in": "r²SCAN+rVV10", "starting_structure": "a measured one from the Crystallography Open Database"}, "ground_state": {"method": "r²SCAN+rVV10", "program": "dft", "energy_above_hull_meV_per_atom": 8, "magnetic_order": "none"}, "notes_on_the_results": {"notes": ["No line or strength counts as a value, since the structure is unstable.", "The Born charges, as means over directions and each element's atoms, are 1.06 for Na, 3.67 for Sn, −1.37 for O and 0.40 for H. A line's dipole needn't follow from the mean Born charges, since their principal values run from −1.80 to −1.12 for O.", "An imaginary frequency means that in r²SCAN+rVV10 the crystal would distort along that vibration. Moving the atoms along the vibration at 63i cm⁻¹ would lower the space group to R3.", "The remaining notes are on the crystal's structure and ground state.", "The crystal lies 8 meV per atom above another structure of this formula, one from OQMD in space group P-3."]}, "run_times": {"this_property": ["r²SCAN+rVV10 finite-difference Γ-point phonons with their ground state (15 atoms, 4×4×4 k-mesh): 40 s on 16 vCPUs (AMD EPYC).", "r²SCAN DFPT permittivity and Born charges with their ground state (15 atoms, 4×4×4 k-mesh, further k-points of its own for the field's response): 9 s on 16 vCPUs (AMD EPYC).", "Together these used 13 vCPU-minutes."]}}